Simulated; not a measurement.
{"formula": "Y2PtTe", "space_group": "R-3m", "property": "electric field gradients and quadrupole couplings", "method": {"name": "r²SCAN+rVV10", "program": "dft", "known_error": "These runs use's own PAW data, which differ from the ground state's."}, "notes": ["The gradients are for atoms at rest. Vzz is the tensor's principal value of largest size.", "Spin–orbit coupling is left out, which can move the gradients at and beside Pt and Te. In our tests it moved some heavy elements' by next to nothing, and Bi's in Bi₂Se₃ by over half.", "We haven't compared a gradient at Pt with measurement, so the known error doesn't cover it."], "caution": "Some of these results are doubtful; see the notes after them.", "values": {"sites": {"Y": {"Vzz_1e21_V_per_m2": -3.03, "asymmetry": 0.0}, "Pt": {"Vzz_1e21_V_per_m2": 4.82, "asymmetry": 0.0, "Vzz_axis": "along c"}, "Te": {"Vzz_1e21_V_per_m2": 6.42, "asymmetry": 0.0}}}, "structure": {"cell": {"a": 4.13, "c": 21.715}, "sites": [["Y", "6c", 0, 0, 0.2626], ["Pt", "3a", 0, 0, 0], ["Te", "3b", 0, 0, 0.5]], "relaxed_in": "r²SCAN+rVV10", "starting_structure": "a calculated one from the Alexandria database"}, "ground_state": {"method": "r²SCAN+rVV10", "program": "dft", "energy_above_hull_meV_per_atom": 64, "magnetic_order": "none"}, "notes_on_the_results": {"notes": ["At Pt, a coarser mesh of k-points changes the gradient by 6%.", "By Löwdin's projections in the DFT code, Pt's d orbitals hold 9.07 electrons, and dxy + dx²−y² − (dxz + dyz)/2 − dz² is −0.03, with z along the axis of Vzz. These counts move charge from anions to cations, so they compare only between sites with like neighbours, and to about 0.03 electron. A positive imbalance makes Vzz more positive, but uneven p orbitals, which aren't counted, often outweigh it.", "The gradient at Pt is what is left of large parts that cancel.", "At Y and Te, a coarser mesh of k-points may change the gradient by up to a quarter, or by 0.04 × 10²¹ V/m² where it is small."]}, "run_times": {"this_property": ["r²SCAN+rVV10 single point with electric field gradients (4 atoms, 10,800 k-points): 4.0 min on 4 vCPUs (Intel Xeon).", "r²SCAN+rVV10 single point with electric field gradients on a coarser k-mesh as a check (4 atoms, 4,000 k-points): 92 s on 4 vCPUs (Intel Xeon).", "r²SCAN+rVV10 single point (4 atoms, 2,048 k-points): 51 s on 4 vCPUs (Intel Xeon).", "Together these used 26 vCPU-minutes."]}}